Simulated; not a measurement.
{"series": "Knocking an atom off a bare surface, along the normal (class: metallic carbide)", "what_changes": "the material, its face and the atom", "about": "These values are gathered from the members' own records, and the series may have further members that aren't given here. A pair of members is compared in the methods that have both. The methods disagree on it if two put it in opposite orders, each by more than any stated margin, and it's otherwise too close to tell if one is within that margin. Signs are counted likewise. A percentage is null where the mean size is within the margin. Agreement between methods doesn't show that they're right.", "quantities": [{"quantity": "the least kick that takes it off, in eV", "methods_and_checks": ["Molecular dynamics in r²SCAN in VASP, on few k-points, with each threshold found to within 3%. Where surfaces are compared, each has one site, chosen for its few bonds to the host, and beside a foreign atom if any is. It needn't be the easiest site. A group's atoms all get the same velocity, and the threshold for a recoil of just one of them could be quite different. A sample was searched again in other functionals. Three thresholds in r²SCAN were checked against electron-beam damage. A threshold's largest part is the energy to free an atom, which was checked by 24 elements' cohesive energies, without zero-point or spin–orbit terms. In r²SCAN those are a mean of 0.36 eV (6%) off, and the differences between elements 0.51 eV (25%), of which 94% have the right sign. The three thresholds meet the marks that were set beforehand, and those differences miss theirs, of 20%. Neither check has a surface of this sort, so it's unchecked."], "members": [{"member": "bare TaC(100): C from atom 56, with 5 bonds to Ta", "r²SCAN": 8.96}, {"member": "bare TaC(100): Ta from atom 48, with 5 bonds to C", "r²SCAN": 14.3}, {"member": "bare TiC(100): C from atom 56, with 5 bonds to Ti", "r²SCAN": 9.33}, {"member": "bare TiC(100): Ti from atom 48, with 5 bonds to C", "r²SCAN": 15.7}, {"member": "bare WC(0001), ending in W: C from atom 60, with 6 bonds to W", "note": "It probably has to squeeze past another atom. Its own record lists doubts.", "r²SCAN": 12.2}, {"member": "bare WC(0001), ending in W: W from atom 72, with 3 bonds to C", "r²SCAN": 12.9}]}, {"quantity": "the frozen removal energy, in eV", "methods_and_checks": ["In VASP, on few k-points. The energy to take the kicked atoms far away with every atom frozen, theirs and the slab's, as single points on the r²SCAN structure. The slab and the free atoms are each neutral, and each the lowest that a few starting spins led to. The other methods start from r²SCAN's electronic states, and only rVV10 has long-range dispersion. Nothing relaxes, so it's more than a desorption energy. It can't be measured."], "members": [{"member": "bare TaC(100): C from atom 56, with 5 bonds to Ta", "r²SCAN": 8.83, "r²SCAN+rVV10": 8.96, "PBEsol": 9.48, "RPBE": 8.32}, {"member": "bare TaC(100): Ta from atom 48, with 5 bonds to C", "r²SCAN": 12.87, "r²SCAN+rVV10": 13.28, "PBEsol": 14.24, "RPBE": 12.04}, {"member": "bare TiC(100): C from atom 56, with 5 bonds to Ti", "r²SCAN": 9.01, "r²SCAN+rVV10": 9.14, "PBEsol": 9.55, "RPBE": 8.42}, {"member": "bare TiC(100): Ti from atom 48, with 5 bonds to C", "r²SCAN": 13.46, "r²SCAN+rVV10": 13.73, "PBEsol": 14.34, "RPBE": 12.71}, {"member": "bare WC(0001), ending in W: C from atom 60, with 6 bonds to W", "note": "Its own record lists doubts.", "r²SCAN": 10.48, "r²SCAN+rVV10": 10.67, "PBEsol": 11.1, "RPBE": 9.75}, {"member": "bare WC(0001), ending in W: W from atom 72, with 3 bonds to C", "r²SCAN": 12.35, "r²SCAN+rVV10": 12.75, "PBEsol": 13.58, "RPBE": 11.62}], "agreement": {"margin": 0.1, "all methods": {"on_each_member's_sign": {"agree": 6, "disagree": 0}, "on_each_pair's_order": {"agree": 13, "disagree": 0, "too_close_to_tell": 2}}, "r²SCAN+rVV10 against r²SCAN": {"on_each_member's_sign": {"agree": 6, "disagree": 0}, "on_each_pair's_order": {"agree": 15, "disagree": 0}, "mean_difference": 0.255, "mean_absolute_difference_as_percent_of_the_mean_size": 2.3, "mean_absolute_difference_in_changes_between_members_as_percent_of_their_mean_size": 6.3}, "PBEsol against r²SCAN": {"on_each_member's_sign": {"agree": 6, "disagree": 0}, "on_each_pair's_order": {"agree": 13, "disagree": 0, "too_close_to_tell": 2}, "mean_difference": 0.882, "mean_absolute_difference_as_percent_of_the_mean_size": 7.9, "mean_absolute_difference_in_changes_between_members_as_percent_of_their_mean_size": 17.0}, "RPBE against r²SCAN": {"on_each_member's_sign": {"agree": 6, "disagree": 0}, "on_each_pair's_order": {"agree": 14, "disagree": 0, "too_close_to_tell": 1}, "mean_difference": -0.69, "mean_absolute_difference_as_percent_of_the_mean_size": 6.2, "mean_absolute_difference_in_changes_between_members_as_percent_of_their_mean_size": 5.7}}}]}